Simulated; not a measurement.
{"formula": "FeNi2Pt", "space_group": "I-4m2", "property": "magnetocrystalline anisotropy and orbital moments", "method": {"name": "r²SCAN with spin–orbit coupling, in the projected form, by second variation, summed by tetrahedra", "program": "dft", "known_error": "On 20 ferromagnetic metals in our tests, given their measured structures and orders, it had the measured easy direction for 16 and the anisotropy constant within a factor of two for 10, but another order can reverse its sign. r²SCAN has no unique form for spins that can tilt. On 60 random magnets with small cells, in the DFT code but with smearing, older PAW data and coarser k-meshes, the spin–orbit part in its multicollinear form, which we trust less, differed from the projected form's by a median of 21%, and had the other sign for 6. In the projected form, second variation came within 10% of self-consistent runs for 56 of the 58 of those that had both."}, "notes": ["The anisotropy field is 2K/M, the magnetic hardness is √(K/μ₀M²), and the bound on the energy product is for a coercivity as large as that field.", "With so heavy an element, second variation can be a third off a self-consistent result.", "The anisotropy is for 0 K, and includes the dipolar energy. We haven't tested the orbital moments against measurements.", "An element's sites are numbered as they come in the structure.", "The remaining notes are on the crystal's structure and ground state.", "r²SCAN puts the magnetic metals Cr, Fe and Co too low in energy beside many of their compounds, so one that has been made can seem unstable, most of all where that element is among its competing phases.", "r²SCAN can give a metal moments that are too large, or that the real one lacks, and can choose the wrong order."], "values": {"anisotropy_constant_MJ_per_m3": 2.56, "anisotropy_energy_meV_per_magnetic_atom": 0.26, "easy_axis": "c", "direction_is_clear_of_the_k_point_error": true, "anisotropy_field_T": 5.4, "magnetic_hardness_parameter": 1.51, "bound_on_the_energy_product_kJ_per_m3": 281, "spin_magnetisation_T": 1.19, "orbital_moments_μB": {"spins along c": {"Fe": 0.07, "Ni1": 0.05, "Ni2": 0.017, "Pt": 0.098}, "spins along a": {"Fe": 0.076, "Ni1": 0.038, "Ni2": 0.033, "Pt": 0.097}}}, "structure": {"cell": {"a": 3.669, "c": 7.278}, "sites": [["Fe", "2a", 0, 0, 0], ["Ni", "2b", 0, 0, 0.5], ["Ni", "2c", 0, 0.5, 0.25], ["Pt", "2d", 0, 0.5, 0.75]], "relaxed_in": "r²SCAN", "starting_structure": "a calculated one from the Alexandria database"}, "ground_state": {"method": "r²SCAN", "program": "dft", "energy_above_hull_meV_per_atom": 32, "magnetic_order": "ferromagnetic"}, "notes_on_the_results": {"notes": ["Spin–orbit coupling is added to the collinear state by second variation. In r²SCAN the spin moments within atomic spheres are Fe 3.27, Ni1 0.82, Ni2 0.80, Pt 0.38 μB. The magnetic atoms are taken to be those of Fe, Ni1 and Ni2.", "The easy axis is c. Spins at right angles to it, along a, cost 0.261 meV per magnetic atom more, so K = 2.56 MJ/m³, to within about 0.15 from the k-points and how they are summed.", "In meV per magnetic atom, the energy along a less that along c is made of +0.297 from spin–orbit coupling in second variation with smearing, −0.031 from removing the smearing and −0.004 from the dipolar fields between the atoms (without a sample's shape). Half the change in each element's spin–orbit energy is Fe −0.134, Ni +0.019, Pt +0.401. That splits what two elements cause together equally between them, and would add up to the first part if second order were exact.", "Orbital moments are means over a site's atoms, projected on orthogonalised (Löwdin) atomic orbitals, in second variation, and positive where parallel to the atom's spin.", "The dipolar part is summed over the spin density of the run without spin–orbit coupling. It leaves out each atom's field on itself, taking an atom to be all the points that lie nearest to it.", "In its projected form, r²SCAN sees the spin density only along the direction that is being tested, so a tilt of the spins away from that direction has no exchange field.", "The finest k-mesh has 23,328 points. The directions' energies are summed on it by tetrahedra, which have no smearing but converge more slowly with the k-mesh. The density, the spin and orbital moments and the elements' shares have a Gaussian smearing of 0.1 eV. The PAW data and the cutoff, of 627 eV, are the defaults of the DFT code.", "The remaining notes are on the crystal's structure and ground state.", "The crystal lies 32 meV per atom above another structure of this formula, one from Alexandria in space group P4/mmm."]}, "run_times": {"this_property": ["r²SCAN single point (4 atoms, 864 k-points, spin-polarised): 50 s on 4 vCPUs (Intel Xeon).", "NumPy and SciPy, dipolar sum over the spin density: 4 s on 4 vCPUs (Intel Xeon).", "r²SCAN single point with force-theorem magnetic anisotropy, continued from the converged state, 2 runs (4 atoms, 864 k-points, spin-polarised): 5.9 min (6,912-point k-mesh for the non-self-consistent bands) and 11 min (23,328-point k-mesh for the non-self-consistent bands) on 4 vCPUs (Intel Xeon).", "Together these used 72 vCPU-minutes."]}}